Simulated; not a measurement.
{"formula": "AcSeF", "space_group": "P6_3/mmc", "property": "band gap under pressure", "method": {"name": "r²SCAN, from cells of slightly less and more volume with the shape and atoms relaxed, at 0 K", "program": "dft", "known_error": "In our tests of r²SCAN on nine mostly stiff crystals without moments, the gap's dE/d ln V was on average 1.0 eV from the measured one and its dE/dP 7 meV per GPa, though a soft crystal's error per GPa can be many times that."}, "notes": ["The slopes leave out spin–orbit coupling, which can change them.", "The remaining notes are on the crystal's structure and ground state.", "The gap in r²SCAN is typically 20 to 30% too narrow, by our tests.", "With spin–orbit coupling a gap in r²SCAN is usually too narrow, so it needn't be nearer the real one than the gap without."], "caution": "The crystal's structure or ground state is in some doubt; see the notes after the results.", "structure": {"cell": {"a": 4.372, "c": 8.435}, "sites": [["Ac", "2c", "1/3", "2/3", 0.25], ["Se", "2a", 0, 0, 0], ["F", "2d", "1/3", "2/3", 0.75]], "relaxed_in": "r²SCAN", "starting_structure": "a guess, made by putting other elements into another crystal's structure, and relaxing or resizing it with learned potentials"}, "values": {"gap_slope_with_pressure_meV_per_GPa": -34.2, "gap_slope_with_log_volume_eV": 2.59, "least_direct_gap_slope_with_log_volume_eV": 2.59, "hydrostatic_bulk_modulus_GPa": 75.7}, "ground_state": {"method": "r²SCAN", "program": "dft", "energy_above_hull_meV_per_atom": 0, "band_gap_eV": 2.6, "band_gap_with_spin_orbit_eV": 2.43, "magnetic_order": "none"}, "notes_on_the_results": {"notes": ["With 2% less and more volume (steps of 0.02 in ln V), and the shape and atoms relaxed, the pressure changes by +1.58 and −1.45 GPa, which is a bulk modulus of 75.7 GPa. Each 1% of volume changes a by 0.24% and c by 0.51%.", "The r²SCAN gap changes by −54 meV when squeezed and by +50 meV when stretched, so dE/d ln V is 2.59 eV and dE/dP is −34.2 meV per GPa.", "The gap stays direct, so the least direct gap has nearly the same slope.", "The remaining notes are on the crystal's structure and ground state.", "Learned potentials relaxed some other structures of this formula and put them higher, and DFT didn't calculate them, so one may still be lower."]}, "run_times": {"this_property": ["r²SCAN relaxation in a fixed cell, 5 runs (6 atoms, 405 k-points, 1 step): 21 to 24 s each on 4 vCPUs (Intel Xeon), summing to 1.9 min.", "r²SCAN single point with band energies, 3 runs (6 atoms, 81 k-points, bands at 39 k-points): 10 to 11 s each on 4 vCPUs (Intel Xeon), summing to 31 s.", "Together these used 9.5 vCPU-minutes."]}}